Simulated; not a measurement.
{"formula": "NaGaSbH", "space_group": "P3m1", "property": "spin–orbit splittings at the band edges", "method": {"name": "r²SCAN with spin–orbit coupling", "program": "dft", "known_error": "In our tests on 11 semiconductors with no atom heavier than tellurium, r²SCAN's split-off energies were typically 5% under the measured ones (in Carrier and Wei, arXiv:cond-mat/0403409), while its gaps are usually too narrow, and its spin splittings have had only one test against measurement (Sakano et al., arXiv:1205.3005)."}, "notes": ["The bands, and so the gap, were made self-consistent with spin–orbit coupling, with no atom moved.", "Coordinates of k are in the reciprocal axes of the conventional cell.", "The remaining notes are on the crystal's structure and ground state.", "The gap in r²SCAN is typically 20 to 30% too narrow, by our tests.", "With spin–orbit coupling a gap in r²SCAN is usually too narrow, so it needn't be nearer the real one than the gap without."], "caution": "Some of these results are doubtful; see the notes after them.", "values": {"r²SCAN_gap_without_the_coupling_eV": 1.22, "r²SCAN_gap_with_the_coupling_eV": 1.01, "valence_top_at": "A", "conduction_bottom_at": "near k = (0.41, 0, 0.15)", "valence_spin_splitting_meV": 0, "valence_spin_splitting_coefficient_α_eV_Å": "under 0.05", "conduction_spin_splitting_meV": 12}, "structure": {"cell": {"a": 4.246, "c": 5.525}, "sites": [["Na", "1a", 0, 0, 0], ["Ga", "1b", "1/3", "2/3", 0.4029], ["Sb", "1c", "2/3", "1/3", 0.5816], ["H", "1b", "1/3", "2/3", 0.1083]], "relaxed_in": "r²SCAN", "starting_structure": "a calculated one, made by putting other elements into a structure from the Materials Project or the Crystallography Open Database and relaxing it with the learned potential PET-OMat"}, "ground_state": {"method": "r²SCAN", "program": "dft", "energy_above_hull_meV_per_atom": 15, "magnetic_order": "none"}, "notes_on_the_results": {"notes": ["Without the coupling, the valence edge at A has three levels within 452 meV. With it, the second pair of levels there lies 288 meV lower than the first, and the third 813 meV lower. The closest fit to one threefold level has a split-off energy of 541 meV. That doesn't count as a value, since levels so far apart may be unrelated, and fit by chance.", "Without the coupling, the conduction edge isn't a threefold level that lies clear of the other bands, so it gets no split-off energy.", "Spins at the valence edge: the band's two branches lie within 1 meV of each other. Near A they have no splitting that is linear in k, or one with a coefficient under 0.05 eV Å.", "Spins at the conduction edge: the band's two branches lie 12 meV apart. The edge is a valley away from the k-points at which time reversal makes them meet, so it has no linear coefficient. Of such points the band comes nearest to the edge at M, 242 meV higher, near which its branches part by 2αk, with α of 0.46 eV Å along [0 1 0], 0.16 roughly along [2 1 −3], and next to nothing at right angles to both.", "The remaining notes are on the crystal's structure and ground state.", "The crystal lies 15 meV per atom above another structure of this formula, one from Alexandria in space group R-3m."]}, "run_times": {"this_property": ["r²SCAN+SOC single point with band energies (4 atoms, 108 k-points, with a search for the band edges over many further k-points): 15 s on 16 vCPUs (Intel Xeon)."]}}